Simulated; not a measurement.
{"formula": "Ag4(SO4)Te", "space_group": "P2_13", "property": "second-order optical susceptibility", "method": {"name": "r²SCAN perturbation theory to third order, for the electrons at low frequency with the ions held", "program": "The DFT code, with our own scripts for the figures over directions", "known_error": "In our tests on CdTe, ZnGeP₂, GaAs and ZnO, whose gaps in r²SCAN are under 1.5 eV, the largest entries were 1.2, 1.2, 1.35 and 3.2 times those measured with infrared light (ZnO's by Zu et al., arXiv:2304.14532), and a smaller entry was far rougher."}, "notes": ["The response has local fields but no excitons, and keeps r²SCAN's own gap, which is about 1.3 eV on its k-mesh, though a mesh can miss the band edges.", "d is half of χ⁽²⁾, in Voigt's notation with x, y and z along a, b and c. Symmetry, and Kleinman's at low frequency, gives the entries that aren't listed, and all change sign in the inverted crystal.", "A powder's d is Kurtz and Perry's root mean square over orientations, which ignores phase matching. The largest d is a size, without its sign.", "A direction in square brackets is a lattice vector's.", "The values leave out spin–orbit coupling.", "The remaining notes are on the crystal's structure and ground state.", "r²SCAN puts Cu's and Ag's filled d levels too high, so such a compound's gap is typically 0.8 to 1.5 eV too narrow, and can close."], "caution": "The crystal's structure or ground state is in some doubt; see the notes after the results.", "structure": {"cell": {"a": 8.741}, "sites": [["Ag", "4a", -0.0093, -0.0093, -0.0093], ["Ag", "12b", 0.0256, 0.0976, 0.2919], ["Te", "4a", 0.6791, 0.6791, 0.6791], ["S", "4a", 0.3737, 0.3737, 0.3737], ["O", "4a", 0.2769, 0.2769, 0.2769], ["O", "12b", 0.0395, 0.5127, 0.7799]], "relaxed_in": "r²SCAN", "starting_structure": "a calculated one from the Materials Project"}, "values": {"powder_d_pm_per_V": 13.2, "largest_d_with_pump_and_harmonic_polarised_alike_pm_per_V": 18.0, "light_polarised_for_that_d": "along [111]", "d_pm_per_V": {"d14": -15.6}, "refractive_index": 2.519, "miller_ratio_pm_per_V": 0.086}, "ground_state": {"method": "r²SCAN", "program": "dft", "energy_above_hull_meV_per_atom": 0, "magnetic_order": "none"}, "notes_on_the_results": {"notes": ["Miller's ratio is the powder's d over the cube of the mean linear susceptibility. The run bounds its own numerical error at 0.01 pm/V in an entry of d.", "The remaining notes are on the crystal's structure and ground state.", "The crystal's relaxation moved far from the starting structure."]}, "run_times": {"this_property": ["r²SCAN DFPT Raman tensors and χ⁽²⁾ with their ground state (40 atoms, 3×3×3 k-mesh, further k-points of its own for the field's response): 26 min on 16 vCPUs (Intel Xeon)."]}}